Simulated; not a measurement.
{"formula": "Ir2GeSi", "space_group": "P2_1/c", "property": "electric field gradients and quadrupole couplings", "method": {"name": "r²SCAN", "program": "dft", "known_error": "These runs use's own PAW data, which differ from the ground state's."}, "notes": ["The gradients are for atoms at rest. Vzz is the tensor's principal value of largest size. A coupling is the size of eQVzz/h, for the isotope's tabulated quadrupole moment Q (Stone, IAEA, INDC(NDS)-0833, 2021). A site's number counts its element's sites in the structure's order.", "Spin–orbit coupling is left out, which can move the gradients at and beside Ir. In our tests it moved some heavy elements' by next to nothing, and Bi's in Bi₂Se₃ by over half."], "caution": "Some of these results are doubtful; see the notes after them.", "structure": {"cell": {"a": 6.81, "b": 6.272, "c": 5.562, "beta": 90.42}, "sites": [["Ir", "4e", 0.1043, 0.2061, 0.0049], ["Ir", "4e", 0.348, 0.7049, 0.5029], ["Ge", "4e", 0.3763, 0.0846, 0.3117], ["Si", "4e", 0.1227, 0.5573, 0.1859]], "relaxed_in": "r²SCAN", "starting_structure": "a calculated one from the Alexandria database"}, "values": {"sites": {"Ir1": {"Vzz_1e21_V_per_m2": 23.8, "asymmetry": 0.28, "Vzz_axis": "at 41° to its shortest bond (to Si)", "isotope": "191Ir", "quadrupole_coupling_size_MHz": 469, "highest_NQR_line_MHz": 238}, "Ir2": {"Vzz_1e21_V_per_m2": 18.1, "asymmetry": 0.6, "Vzz_axis": "at 30° to its shortest bond (to Si)", "isotope": "191Ir", "quadrupole_coupling_size_MHz": 357, "highest_NQR_line_MHz": 189}, "Ge": {"Vzz_1e21_V_per_m2": 8.4, "asymmetry": 0.97, "isotope": "73Ge", "quadrupole_coupling_size_MHz": 39.8, "highest_NQR_line_MHz": 6.1}, "Si": {"Vzz_1e21_V_per_m2": -3.23, "asymmetry": 0.6}}}, "ground_state": {"method": "r²SCAN", "program": "dft", "energy_above_hull_meV_per_atom": 0, "magnetic_order": "none"}, "notes_on_the_results": {"notes": ["By Löwdin's projections in the DFT code, Ir1's d orbitals hold 8.10 electrons, and dxy + dx²−y² − (dxz + dyz)/2 − dz² is −0.05, with z along the axis of Vzz; Ir2's d orbitals hold 8.11 electrons, and dxy + dx²−y² − (dxz + dyz)/2 − dz² is −0.08, with z along the axis of Vzz. These counts move charge from anions to cations, so they compare only between sites with like neighbours, and to about 0.03 electron. A positive imbalance makes Vzz more positive, but uneven p orbitals, which aren't counted, often outweigh it.", "The gradient at Ir1 and Ir2 is less sure than the known error says.", "At Ge and Si, a coarser mesh of k-points may change the gradient by up to a quarter, or by 0.04 × 10²¹ V/m² where it is small.", "Where the asymmetry is near 1, Vzz's sign and axis say little."]}, "run_times": {"this_property": ["r²SCAN single point with electric field gradients (16 atoms, 784 k-points): 54 s on 16 vCPUs (Intel Xeon).", "r²SCAN single point with electric field gradients on a coarser k-mesh as a check (16 atoms, 420 k-points): 2.5 min on 4 vCPUs (Intel Xeon).", "r²SCAN single point (16 atoms, 420 k-points): 30 s on 16 vCPUs (Intel Xeon).", "Together these used 32 vCPU-minutes."]}}